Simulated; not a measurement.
{"formula": "Li8TaNb7O24", "space_group": "R3", "property": "lattice thermal conductivity", "of": {"temperature_K": 600}, "method": {"name": "the phonons' Boltzmann equation with three-phonon, four-phonon and isotope scattering, and wave-like tunnelling between branches, on forces from r²SCAN", "program": "The DFT code, phono3py 4.13 and FourPhonon 1.3, with our own scripts for the force constants", "known_error": "In our test of r²SCAN near 300 K on 7 crystals with such strongly damped phonons, it was typically a factor of 1.4 from the measured value, and mostly too low."}, "notes": ["The conductivity is the ordered model's. Scattering by disorder is left out, so the disordered alloy's may be several times lower, above all where it mixes unlike masses.", "The conductivity is a mean over directions, for the perfect lattice as it is at 0 K, whether or not that survives to this temperature.", "The force constants were fitted to the forces in 92 randomly displaced supercells, with Born charges found by perturbation theory with r²SCAN.", "The strongest bonds set the cubic forces' share, which says little of a loosely held atom.", "The carriers' medians are weighted by the heat that each mode carries, and that of the free path needn't be the product of the other two. These medians follow whichever modes still carry the heat, so more scattering can raise them.", "Branches are counted from the lowest at each wavevector.", "The phonons' mesh has 225 wavevectors, and a listed mode's share of the heat is that of all its equivalent wavevectors together. The modes nearest Γ also stand for the longer waves that the mesh misses, so their shares, and those of the lowest frequencies, depend on the mesh.", "Tunnelling between branches is in the conductivity, and is left out of the shares of the heat and of the medians. Tunnelling isn't calculated again for any figure in grains, with one isotope or without four-phonon scattering.", "The grains' walls are taken to scatter every phonon.", "This cell is nearly made up of copies of a smaller one, whose branches it folds together, so tunnelling's share isn't settled. In our test, on structures that a learned potential relaxed and with its forces, practically pure MgO, Si and AlN in cells of 16 to 64 atoms got 11 to 25% less conductivity than in their own cells, and up to 22% of it counted as tunnelling, against under 1%.", "Wavevectors q are in the reciprocal axes of the conventional cell.", "The values leave out spin–orbit coupling.", "The remaining notes are on the crystal's structure and ground state.", "In a wide-gap oxide of Ti, V, Nb, Ta, Mo or W, the gap in r²SCAN is typically 0 to 15% below the measured edge of absorption, by our tests."], "caution": "Some of these results are doubtful; see the notes after them.", "structure": {"cell": {"a": 10.274, "c": 13.874}, "sites": [["Li", "3a", 0, 0, 0], ["Li", "3a", 0, 0, 0.4978], ["Li", "9b", 0.0001, 0.4999, 0.4984], ["Li", "9b", 0.1666, 0.8326, 0.3323], ["Ta", "3a", 0, 0, 0.7836], ["Nb", "3a", 0, 0, 0.2802], ["Nb", "9b", 0.0021, 0.5017, 0.281], ["Nb", "9b", 0.1666, 0.8334, 0.1135], ["O", "9b", 0.0222, 0.1717, 0.2171], ["O", "9b", 0.022, 0.3508, 0.7168], ["O", "9b", 0.0225, 0.6721, 0.2174], ["O", "9b", 0.0237, 0.8515, 0.7173], ["O", "9b", 0.1494, 0.4777, 0.217], ["O", "9b", 0.1497, 0.6719, 0.7173], ["O", "9b", 0.1616, 0.0185, 0.8834], ["O", "9b", 0.1615, 0.1445, 0.3839]], "relaxed_in": "r²SCAN", "starting_structure": "an ordered model of a disordered alloy, made by putting other elements into a structure from the Materials Project or the Crystallography Open Database and relaxing it with the learned potential PET-OMat"}, "values": {"conductivity_W_per_m_K": 2.3, "conductivity_by_axis_W_per_m_K": {"a": 2.1, "b": 2.1, "c": 2.5}, "isotopically_pure_conductivity_W_per_m_K": 2.3, "conductivity_in_100_nm_grains_W_per_m_K": 2.1, "lattice_thermal_diffusivity_mm2_per_s": 0.63, "isochoric_heat_capacity_MJ_per_m3_K": 3.61, "heat_carriers": {"median_free_path_nm": 7.6, "median_speed_km_per_s": 3.5, "median_lifetime_ps": 2.2, "percent_of_heat_capacity_that_carries_half_the_heat": 0.55}, "frequency_below_which_heat_is_carried_cm-1": {"50%": 72, "90%": 280}, "percent_of_heat_by_frequency_cm-1": {"0 to 50": 22, "50 to 100": 48, "100 to 150": 15, "150 to 200": 4, "200 to 250": 1, "250 to 300": 1, "300 to 350": 1, "350 to 400": 1, "400 to 450": 2, "450 to 500": 1, "over 500": 5}, "percent_of_heat_by_branch": {"1": 19, "2": 29, "3": 21, "4": 3, "5": 2, "6": 1, "7 to 120": 24}, "modes_that_carry_the_most_heat": [{"branch": 3, "at": "q = (1/5, 0, 0)", "equivalent_wavevectors": 6, "frequency_cm-1": 50, "speed_km_per_s": 6.6, "lifetime_ps": 4.3, "percent_of_heat": 6.3}, {"branch": 2, "at": "q = (1/5, 0, 0)", "equivalent_wavevectors": 6, "frequency_cm-1": 33, "speed_km_per_s": 4.4, "lifetime_ps": 7.8, "percent_of_heat": 5.1}, {"branch": 3, "at": "q = (0, 0, 1/3)", "equivalent_wavevectors": 2, "frequency_cm-1": 56, "speed_km_per_s": 6.7, "lifetime_ps": 7.5, "percent_of_heat": 4.7}, {"branch": 2, "at": "q = (0, 1/5, 1/3)", "equivalent_wavevectors": 6, "frequency_cm-1": 43, "speed_km_per_s": 3.7, "lifetime_ps": 8.7, "percent_of_heat": 3.8}, {"branch": 1, "at": "q = (1/5, 0, 0)", "equivalent_wavevectors": 6, "frequency_cm-1": 27, "speed_km_per_s": 3.8, "lifetime_ps": 7.5, "percent_of_heat": 3.7}, {"branch": 2, "at": "q = (1/5, 0, 1/3)", "equivalent_wavevectors": 6, "frequency_cm-1": 43, "speed_km_per_s": 3.6, "lifetime_ps": 8.3, "percent_of_heat": 3.4}, {"branch": 3, "at": "q = (1/5, 0, 1/3)", "equivalent_wavevectors": 6, "frequency_cm-1": 75, "speed_km_per_s": 6.5, "lifetime_ps": 2.4, "percent_of_heat": 3.3}, {"branch": 3, "at": "q = (0, 1/5, 1/3)", "equivalent_wavevectors": 6, "frequency_cm-1": 72, "speed_km_per_s": 6.0, "lifetime_ps": 2.4, "percent_of_heat": 2.8}], "heat_capacity_weighted_anharmonic_linewidth_percent_of_frequency": 7.8, "that_linewidth_without_four_phonon_scattering_percent": 4.7, "cubic_forces_at_classical_thermal_displacements_percent_of_harmonic": 22, "four_phonon_percent_of_heat_carrying_phonons_scattering": 12, "tunnelling_percent_of_conductivity": null}, "ground_state": {"method": "r²SCAN", "program": "dft", "energy_above_hull_meV_per_atom": 0, "magnetic_order": "none"}, "notes_on_the_results": {"notes": ["The conductivity would be 9% higher without four-phonon scattering, and unchanged in the relaxation-time approximation.", "Our own correction for the longest sound waves, which phono3py's mesh samples poorly, gives 9% of the conductivity.", "At 600 K its phonons are strongly damped. Heat then also shifts their frequencies, which is left out, and can change the value by a third or more.", "A separate calculation of its harmonic spectrum, by frozen waves, found no imaginary mode at its own wavevectors."]}, "run_times": {"this_property": ["Drawing of randomly displaced supercells: 9 s on 4 vCPUs (Intel Xeon).", "r²SCAN single point, 96 runs: from 12 s (120 atoms, 4 k-points) to 46 s (200 atoms, 4 k-points) on 16 vCPUs (AMD EPYC), summing to 39 min.", "r²SCAN DFPT permittivity and Born charges with their ground state (40 atoms, 3×3×3 k-mesh, 3×3×3 k-mesh for the density and further k-points of its own for the field's response): 30 s on 16 vCPUs (AMD EPYC).", "phono3py and FourPhonon, phonon Boltzmann transport with three-phonon scattering and randomly sampled four-phonon processes, after a fit of force constants to given forces (40 atoms, 225 three-phonon q-points): 35 min on 16 vCPUs (AMD EPYC).", "Together these used 20 vCPU-hours."]}}